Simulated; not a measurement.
{"formula": "CaHPO4", "space_group": "P1", "property": "orbital make-up of the electronic states", "method": {"name": "r²SCAN, with Löwdin's projections of the states", "program": "our DFT code", "known_error": "In our tests on 61 crystals, our DFT code and VASP agreed within 0.05 eV on a centre and 1 point on a share nine times in ten, but another choice of orbitals often changes a share by 10 to 60% of itself, and typically moves a centre by 0.1 eV, or by 0.3 for an early metal's d and 0.7 for a metal's p."}, "notes": ["Our DFT code projects the states on free atoms' orbitals, made orthogonal by Löwdin's method, and our own script averages over energy, so counts and shares are approximate.", "A shell's centre is the mean energy of the middle 80% of its filled states, over all its element's atoms, and its marks are the means around their 10% and 90% points. Its count includes its share of the bonds, so a formally empty shell has one too.", "What a shell has below the lowest energy that is counted, as in the 2s bands of N, O and F, is left out, so its count can be short.", "Energies are from the valence-band top, and states are counted down to −12 eV. A shell may have gaps between its marks, so its centre is a mean and needn't be a level. Weight in a distant band can pull a mark far out, and the centre too.", "The shares of the highest filled and the lowest empty state are means over any states that are degenerate with them. Those within 0.3 eV can differ, since a flatter band nearby can outweigh that state.", "The empty d shell of Ca is projected on for the shares, and not for the counts.", "The d shell of Ca is wide enough to take in part of the neighbours' states, so its weight in the filled states can be too high.", "The remaining notes are on the crystal's structure and ground state.", "The gap in r²SCAN is typically 20 to 30% too narrow, by our tests."], "caution": "Some of these results are doubtful; see the notes after them.", "values": {"filled_shells": {"H 1s": {"electrons_per_atom": 0.4, "centre_eV": -7.57, "lower_mark_eV": -9.1, "upper_mark_eV": -3.8}, "P 3p": {"electrons_per_atom": 1.1, "centre_eV": -4.81, "lower_mark_eV": -7.5, "upper_mark_eV": -2.6}, "O 2p": {"electrons_per_atom": 5.1, "centre_eV": -2.66, "lower_mark_eV": -6.3, "upper_mark_eV": -0.5}}, "shares_within_0.3_eV_of_the_valence_band_top_percent": {"O 2p": 97, "Ca 3d": 2, "the rest": 1}, "shares_within_0.3_eV_of_the_conduction_band_bottom_percent": {"Ca 3d": 11, "H 1s": 6, "O 2p": 3, "P 3p": 1, "the rest": 79}, "shares_of_the_highest_filled_state_percent": {"O 2p": 97, "Ca 3d": 1, "the rest": 1}, "shares_of_the_lowest_empty_state_percent": {"Ca 3d": 9, "H 1s": 6, "O 2p": 1, "P 3p": 1, "the rest": 83}}, "structure": {"cell": {"a": 6.63, "b": 6.913, "c": 7.003, "alpha": 75.92, "beta": 83.64, "gamma": 88.43}, "sites": [["Ca", "1a", 0, 0, 0], ["Ca", "1a", 0.1229, 0.4108, 0.5453], ["Ca", "1a", 0.395, 0.8995, 0.6055], ["Ca", "1a", 0.7236, 0.5485, 0.939], ["H", "1a", 0.3056, 0.2559, 0.218], ["H", "1a", 0.5622, 0.7005, 0.2961], ["H", "1a", 0.6759, 0.2366, 0.8138], ["H", "1a", 0.8261, 0.1736, 0.3173], ["P", "1a", 0.1833, 0.5012, 0.986], ["P", "1a", 0.5034, 0.9983, 0.0608], ["P", "1a", 0.6124, 0.4059, 0.4768], ["P", "1a", 0.9389, 0.9171, 0.5476], ["O", "1a", 0.0389, 0.6697, 0.0111], ["O", "1a", 0.0494, 0.0586, 0.6408], ["O", "1a", 0.0682, 0.3559, 0.9012], ["O", "1a", 0.0823, 0.7486, 0.5205], ["O", "1a", 0.2293, 0.3877, 0.2053], ["O", "1a", 0.3497, 0.9857, 0.9214], ["O", "1a", 0.3826, 0.5702, 0.8622], ["O", "1a", 0.4075, 0.0442, 0.252], ["O", "1a", 0.444, 0.2551, 0.5583], ["O", "1a", 0.5018, 0.6173, 0.4319], ["O", "1a", 0.6444, 0.816, 0.1], ["O", "1a", 0.6621, 0.177, 0.9615], ["O", "1a", 0.7299, 0.3813, 0.2838], ["O", "1a", 0.7374, 0.8486, 0.6676], ["O", "1a", 0.7601, 0.4045, 0.6313], ["O", "1a", 0.8982, 0.0382, 0.3293]], "relaxed_in": "r²SCAN", "starting_structure": "a calculated one from the Materials Project"}, "ground_state": {"method": "r²SCAN", "program": "our DFT code", "energy_above_hull_meV_per_atom": 0, "magnetic_order": "none"}, "notes_on_the_results": {"notes": ["The rest of the states lies in shells that aren't named, such as most elements' outer s, or in no orbital, as between the atoms. At the conduction-band bottom it is so large that the named shells are a poor description. Most metals' empty p shells aren't projected on, so their neighbours' counts and shares take in part of that weight.", "The remaining notes are on the crystal's structure and ground state.", "Learned potentials relaxed some other structures of this formula and put them higher, and DFT didn't calculate them, so one may still be lower."]}, "run_times": {"this_property": ["Our DFT code, r²SCAN single point with density of states, 2 runs (28 atoms, 4×4×4 k-mesh, 648-point k-mesh for the density of states): 1.9 to 2.4 min each on 16 vCPUs (AMD EPYC).", "Of these, the runs added for the analysis of the shells (methods run: r²SCAN) used 30 vCPU-minutes.", "Of these, the runs added for the analysis of the band edges (methods run: r²SCAN) used 38 vCPU-minutes.", "A calculation may also rest on runs that weren't added for it."]}}